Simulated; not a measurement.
{"formula": "Na3Pb2NbSe6", "space_group": "C2/m", "property": "relaxed structure and formation energy", "method": {"name": "r²SCAN+rVV10", "program": "dft"}, "notes": ["A learned potential took the relaxation's first steps, and DFT finished it. No distortion of lower symmetry was looked for, except any that an order of spins or orbitals brings, so the crystal may be unstable against one.", "The values with spin–orbit coupling rest on a further run, with no atom moved. All the others leave it out. In our tests on four compounds of Pb, formation energies lay 0.12 eV per atom below measured enthalpies on average without the coupling, and 0.03 below with it.", "The hull is built from a list of measured and predicted phases of these elements, in the same method. Most of those were relaxed by a learned potential and then loosely by DFT, which in a few left the potential's cell as it was.", "In our tests the cohesive energies of 22 transition metals missed by 0.4 eV per atom on average, and a compound carries its elements' errors in proportion.", "Without spin–orbit coupling, which lowers free atoms of Tl, Pb, Bi and Po, the cohesive energy is too high.", "A label such as Na1 counts that element's sites, in the structure's order.", "The formation energy is relative to bcc Na, fcc Pb, bcc Nb and trigonal Se.", "Our list of phases has no other structure of this formula, so none was compared.", "Without spin–orbit coupling, the gap in r²SCAN+rVV10 of a compound of Pb, Bi or Po can be far wider than the real one, as it is in PbTe and Bi₂Te₃."], "caution": "Some of these results are doubtful; see the notes after them.", "structure": {"cell": {"a": 7.246, "b": 12.537, "c": 7.097, "beta": 110.3}, "sites": [["Na", "2a", 0, 0, 0], ["Na", "4g", 0, 0.3234, 0], ["Pb", "4h", 0, 0.165, 0.5], ["Nb", "2d", 0, 0.5, 0.5], ["Se", "4i", 0.2854, 0, 0.7298], ["Se", "8j", 0.225, 0.3519, 0.7313]], "relaxed_in": "r²SCAN+rVV10", "before_relaxation": {"source": "a calculated one from the Alexandria database", "space_group": "C2/m", "cell": {"a": 7.329, "b": 12.692, "c": 7.241, "beta": 110.21}, "sites": [["Na", "2a", 0, 0, 0], ["Na", "4g", 0, 0.325, 0], ["Pb", "4h", 0, 0.1653, 0.5], ["Nb", "2d", 0, 0.5, 0.5], ["Se", "4i", 0.2848, 0, 0.7254], ["Se", "8j", 0.2235, 0.3524, 0.7279]]}}, "values": {"formation_energy_eV_per_atom": -0.984, "energy_above_hull_meV_per_atom": 11, "cohesive_energy_eV_per_atom": 3.7, "band_gap_eV": 0.5, "gap_is_direct": false, "least_direct_gap_eV": 0.55, "density_g_per_cm3": 5.77, "volume_Å3_per_atom": 25.19, "magnetic_order": "none", "formation_energy_with_spin_orbit_eV_per_atom": -0.948, "band_gap_with_spin_orbit_eV": 0.44, "least_direct_gap_with_spin_orbit_eV": 0.49, "dimensions_of_bonding": 3, "is_polar": false, "nearest_neighbours_Å": {"Nb–Se": 2.61, "Na–Se": 2.9, "Pb–Se": 2.98}, "neighbours": {"Na1": "6 Se (4 at 2.90 and 2 at 3.27 Å) [NaSe₆ octahedron, uneven bonds, angles 80 to 100°]", "Na2": "6 Se (2 at 2.93, 2 at 2.99 and 2 at 3.13 Å) [NaSe₆ octahedron, angles 77 to 96°]", "Pb": "6 Se (2 at 2.98 and 4 at 3.00 Å) [PbSe₆ octahedron, angles 77 to 97°]", "Nb": "6 Se (2 at 2.61 and 4 at 2.64 Å) [NbSe₆ octahedron]", "Se1": "1 Nb at 2.61 Å, 2 Pb at 2.98 Å and 3 Na (2 at 2.99 and 1 at 3.27 Å)", "Se2": "1 Nb at 2.64 Å, 3 Na (1 at 2.90, 1 at 2.93 and 1 at 3.13 Å) and 2 Pb at 3.00 Å"}, "lowest_mixture_of_other_formulas": [{"formula": "Na3NbSe4", "space_group": "C2/m", "share_of_atoms": 0.667, "formation_energy_eV_per_atom": -1.157, "structure_is_by_analogy": true}, {"formula": "PbSe", "space_group": "Fm-3m", "share_of_atoms": 0.333, "formation_energy_eV_per_atom": -0.669, "structure_is_from": "the Materials Project"}], "energy_above_that_mixture_meV_per_atom": 11}, "notes_on_the_results": {"notes": ["With a gap as narrow as this crystal's, r²SCAN+rVV10 can put the wrong valley lowest, as it does in Ge.", "Through its 6 Se, each Na shares edges with 6 Na, 4 Pb and 2 Nb, and corners with 4 Pb and 2 Nb. Through its 6 Se, Pb shares edges with 6 Na, 3 Pb and 3 Nb, and corners with 6 Na. Through its 6 Se, Nb shares edges with 6 Na and 6 Pb, and corners with 6 Na.", "The relaxed crystal is itself among the listed phases, one from Alexandria.", "No moments survive from a start with parallel spins.", "The band gap is indirect, from the zone-boundary point k = (0, 1, 0) to the zone-boundary point k = (0, 1, 0.5). The least direct gap lies at the zone-boundary point k = (0, 1, 0). Here k is in the reciprocal axes of the conventional cell.", "Spin–orbit coupling changes the gap by at most a third, and on average narrows the direct gaps by under a third of the least one, so the bands are taken not to be inverted by it."], "on_the_method": {"known_error": "On compounds with a large volume per atom in our tests, it missed measured formation enthalpies by 0.06 eV per atom and volumes by 1.7% on average. Its competing phases and elements may have used any of our builds. Put on one zero, their energies agreed within 0.13 meV per atom in nine of ten, but about one magnetic run in fifty ended in another state."}}, "run_times": {"relaxation_and_ground_state": ["The learned potential PET-MAD, first guess at the structure, which DFT may not use (12 atoms): 9 s on 4 vCPUs (Intel Xeon).", "r²SCAN+rVV10 single point, 2 runs (12 atoms, 36 k-points): 6 s and 26 s (spin-polarised) on 4 vCPUs (AMD EPYC).", "r²SCAN+rVV10 single point, 2 runs (12 atoms): 9 s (150 k-points) and 13 s (192 k-points) on 16 vCPUs (Intel Xeon).", "r²SCAN+rVV10 relaxation (12 atoms, 4×4×4 k-mesh, 6 steps): 13 s on 16 vCPUs (AMD EPYC).", "r²SCAN+rVV10 single point with band energies, 2 runs (12 atoms, 100 k-points): 5 s (bands at 45 k-points) and 10 s (bands at 152 k-points) on 16 vCPUs (AMD EPYC).", "r²SCAN+rVV10+SOC single point with band energies, 2 runs (12 atoms, 36 k-points): 7 s (bands at 8 k-points) and 18 s (with a search for the band edges over many further k-points) on 16 vCPUs.", "Together these used 23 vCPU-minutes."]}}